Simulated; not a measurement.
{"formula": "Rb3LiCu2Br8", "space_group": "C2/m", "property": "relaxed structure and formation energy", "method": {"name": "r²SCAN+U+rVV10 (U = 3 eV on Cu)", "program": "dft", "known_error": "On oxides, oxysalts and halides of mono- and divalent Cu in our tests, each left out of the fit of its elements' energies, it missed measured formation enthalpies by 0.02 eV per atom on average. Its competing phases and elements may have used any of our builds. Put on one zero, their energies agreed within 0.13 meV per atom in nine of ten, but about one magnetic run in fifty ended in another state."}, "notes": ["A learned potential took the relaxation's first steps, and DFT finished it. No distortion of lower symmetry was looked for, except any that an order of spins or orbitals brings, so the crystal may be unstable against one.", "The hull is built from a list of measured and predicted phases of these elements, in the same method. Most of those were relaxed by a learned potential and then loosely by DFT, which in a few left the potential's cell as it was.", "The energies of the metals with a U, and of O₂, F₂ and Cl₂, each have a shift that is fitted to measured formation enthalpies.", "A label such as Rb1 counts that element's sites, in the structure's order.", "The formation energy is relative to bcc Rb, bcc Li, Cu's fitted energy and solid Br₂.", "Our list of phases has no other structure of this formula, so none was compared.", "Its gap is called direct or indirect in the zone of the magnetic cell, which is twice as large as the crystal's primitive cell and folds its bands.", "In our tests on five chlorides and bromides, the gap in r²SCAN with a U was up to 1.5 eV too narrow.", "r²SCAN+U+rVV10 can choose the wrong magnetic order, or give one to a crystal that really has none."], "caution": "Some of these results are doubtful; see the notes after them.", "structure": {"cell": {"a": 12.757, "b": 7.28, "c": 9.454, "beta": 90.08}, "sites": [["Rb", "2a", 0, 0, 0], ["Rb", "4i", 0.3348, 0, 0.3816], ["Li", "2c", 0, 0, 0.5], ["Cu", "4i", 0.331, 0, 0.7979], ["Br", "4i", 0.1612, 0, 0.661], ["Br", "4i", 0.2907, 0, 0.0359], ["Br", "8j", 0.0756, 0.2552, 0.3052]], "relaxed_in": "r²SCAN+U+rVV10 (U = 3 eV on Cu)", "before_relaxation": {"source": "a calculated one from the Alexandria database", "space_group": "P-3m1", "cell": {"a": 7.454, "c": 9.803}, "sites": [["Rb", "1a", 0, 0, 0], ["Rb", "2d", "1/3", "2/3", 0.3721], ["Li", "1b", 0, 0, 0.5], ["Cu", "2d", "1/3", "2/3", 0.7853], ["Br", "2d", "1/3", "2/3", 0.024], ["Br", "6i", 0.1632, 0.8368, 0.6795]]}}, "values": {"formation_energy_eV_per_atom": -1.241, "energy_above_hull_meV_per_atom": 61, "band_gap_eV": 0.46, "gap_is_direct": false, "least_direct_gap_eV": 0.57, "density_g_per_cm3": 3.89, "volume_Å3_per_atom": 31.36, "magnetic_order": "antiferromagnetic", "kind_of_order_is_decided_in_this_method": true, "net_moment_μB_per_formula_unit": 0.0, "dimensions_of_bonding": 3, "is_polar": false, "nearest_neighbours_Å": {"Cu–Br": 2.31, "Li–Br": 2.56, "Rb–Br": 3.32}, "neighbours": {"Rb1": "8 Br (4 at 3.56, 2 at 3.72 and 2 at 3.81 Å) [4 more Br at 4.53 Å]", "Rb2": "10 Br at 3.32 to 3.86 Å", "Li": "6 Br (2 at 2.56 and 4 at 2.79 Å) [LiBr₆ octahedron, angles 83 to 97°]", "Cu": "4 Br (1 at 2.31, 2 at 2.36 and 1 at 2.52 Å) [CuBr₄ tetrahedron, angles 98 to 121°]", "Br1 and Br3": "1 Cu at 2.36 to 2.52 Å, 1 Li at 2.56 to 2.79 Å and 4 Rb at 3.45 to 3.86 Å", "Br2": "1 Cu at 2.31 Å and 2 Rb at 3.32 and 3.72 Å"}, "shortest_distances_of_other_pairs_Å": {"Rb–Cu": 3.94}, "lowest_mixture_of_other_formulas": [{"formula": "Rb3Cu2Br7", "space_group": "Ccce", "share_of_atoms": 0.857, "formation_energy_eV_per_atom": -1.231, "structure_is_by_analogy": true}, {"formula": "LiBr", "space_group": "Fm-3m", "share_of_atoms": 0.143, "formation_energy_eV_per_atom": -1.736, "structure_is_from": "the Materials Project"}], "energy_above_that_mixture_meV_per_atom": 61}, "notes_on_the_results": {"notes": ["The crystal's relaxation began in space group P-3m1 with 14 atoms in the primitive cell, and didn't keep that symmetry.", "Through its 6 Br, Li shares corners with 6 Cu. Through its 4 Br, Cu shares corners with 3 Li. That count leaves out Rb.", "Occupations of the d shells' natural orbitals, out of 1 for each spin, with U = 3 eV on Cu: Cu, majority 1.00 × 3, 0.99 × 2 and minority 1.00 × 3, 0.99, 0.56.", "The electrons with a U may settle in several states, and this is the lowest that a search found in this cell."]}, "run_times": {"relaxation_and_ground_state": ["The learned potential PET-MAD, first guess at the structure, which DFT may not use (14 atoms): 13 s on 4 vCPUs (AMD EPYC).", "r²SCAN+U+rVV10 single point, 7 runs (14 atoms): from 23 s to 1.9 min (both of those: 18 k-points, spin-polarised) on 4 vCPUs (Intel Xeon), summing to 5.3 min.", "r²SCAN+U+rVV10 single point, 21 runs (spin-polarised): from 7 s (28 atoms, 18 k-points, light settings) to 1.7 min (28 atoms, 64 k-points) on 16 vCPUs, summing to 7.7 min.", "r²SCAN+U+rVV10 search for the lowest filling of the orbitals, 2 runs (14 atoms, 9 k-points, spin-polarised, light settings): 2.6 to 5.0 min each on 4 vCPUs (Intel Xeon).", "r²SCAN+U+rVV10 search for the lowest filling of the orbitals (28 atoms, 4 k-points, spin-polarised, light settings): 22 s on 16 vCPUs (Intel Xeon).", "r²SCAN+U+rVV10 relaxation, 2 runs (14 atoms, spin-polarised, 7 steps): 40 s (84 k-points) and 68 s (100 k-points) on 16 vCPUs (Intel Xeon).", "r²SCAN+U+rVV10 single point with band energies, 2 runs (28 atoms, 64 k-points, spin-polarised): 66 s (bands at 31 k-points) and 2.8 min (bands at 112 k-points) on 16 vCPUs (Intel Xeon).", "Together these used 4.5 vCPU-hours."]}}